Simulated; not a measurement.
{"formula": "FrNaFe2Cl8", "space_group": "C2/m", "property": "refractive index and optical absorption", "method": {"name": "r²SCAN+U+rVV10 by independent particles, moved to HSE06's gap, without excitons, local fields, phonons or spin–orbit coupling", "program": "dft", "known_error": "We have no test on magnets, and in our tests on 54 other crystals with direct gaps over 1.2 eV, it missed the refractive index measured below the gap by 3% on average."}, "notes": ["In a magnet one shift for all transitions is crude, and those within an ion's own shell, which colour many such crystals, are missing.", "The onsets share the error of HSE06's gap. In our tests on 44 magnetic insulators of 3d metals, HSE06 missed the measured gap, mostly an edge of absorption, by 0.7 eV on average, and was usually too wide.", "The remaining notes are on the crystal's structure and ground state.", "Nearly all the compounds of Fr from which the hull is built are copies of like elements' compounds, so a missing competing phase is likelier than usual.", "In our tests on five chlorides and bromides, the gap in r²SCAN with a U was up to 1.5 eV too narrow.", "r²SCAN+U+rVV10 can choose the wrong magnetic order, or give one to a crystal that really has none."], "structure": {"cell": {"a": 10.355, "b": 7.359, "c": 9.832, "beta": 104.1}, "sites": [["Fr", "2a", 0, 0, 0], ["Na", "2c", 0, 0, 0.5], ["Fe", "4i", 0.4143, 0, 0.7056], ["Cl", "4i", 0.2638, 0, 0.5052], ["Cl", "4i", 0.3322, 0, 0.8928], ["Cl", "8j", 0.045, 0.2587, 0.7142]], "relaxed_in": "r²SCAN+U+rVV10 (U = 2.5 eV on Fe)", "starting_structure": "a guess, made by putting other elements into another crystal's structure, with its cell estimated from like compounds, by learned potentials and a fit to DFT's volumes"}, "values": {"refractive_index_at_long_wavelengths": 1.72, "electronic_permittivity": 2.96, "refractive_index_at_589_nm": 1.77, "refractive_index_at_589_nm_by_polarisation": {"at 22° from b": 1.76, "at 22° from a": 1.76, "perpendicular to the ab plane": 1.79}, "birefringence_at_long_wavelengths": 0.023, "birefringence_at_589_nm": 0.028, "abbe_number": 17, "onset_of_direct_absorption_at_1_per_μm_eV": 3.73, "onset_above_band_gap_eV": 0.1, "onset_of_direct_absorption_at_10_per_μm_eV": 3.88, "direct_absorption_at_589_nm_per_μm": 0, "efficiency_of_an_ideal_solar_cell_0.5_μm_thick_by_direct_absorption_percent": 0.5}, "ground_state": {"method": "r²SCAN+U+rVV10", "program": "dft", "energy_above_hull_meV_per_atom": 27, "magnetic_order": "antiferromagnetic"}, "notes_on_the_results": {"notes": ["Every transition is moved up by 0.91 eV, which makes the least direct gap 3.67 eV, as in HSE06. The band gap in HSE06 is 3.63 eV, and without phonons nothing is absorbed between the two.", "The transition across r²SCAN+U+rVV10's least direct gap is weak: its Kane energy 2|p|²/m is 0.02 eV, as a mean over polarisations. That is summed over the 2 transitions within about 0.03 eV of the lowest. The first transition at that point whose mean Kane energy is 1 eV or more lies 2.52 eV higher.", "The polarisations' onsets lie close together: their spread, from where one reaches 1 per μm to where all do, is 0.05 eV.", "Up to 11 eV, the mean ε₂, smoothed by 0.1 eV, has peaks of 3.1 at 4.1 eV, 1.4 at 5.0 eV, 1.8 at 6.1 eV and 2.9 at 7.0 eV."]}, "run_times": {"this_property": ["HSE06 single point with band energies (24 atoms, 8 k-points, bands at 2 k-points, spin-polarised): 40 s on 32 vCPUs (Intel Xeon).", "r²SCAN+U+rVV10 single point with independent-particle optics, 2 runs (24 atoms, 54 k-points, spin-polarised): 1.8 min (1 k-point for the optics, 73 empty bands) and 82 min (147 empty bands, k·p interpolation between the k-points) on 16 vCPUs (Intel Xeon).", "Together these used 23 vCPU-hours."]}}